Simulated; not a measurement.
{"formula": "PbO2", "space_group": "P4_2/mnm", "property": "lattice thermal conductivity", "of": {"temperature_K": 300}, "method": {"name": "the phonons' Boltzmann equation with three-phonon, four-phonon and isotope scattering but none by electrons, and wave-like tunnelling between branches, on forces from r²SCAN", "program": "The DFT code, phono3py 4.13 and FourPhonon 1.3, with our own scripts for the force constants", "known_error": "In our test of r²SCAN near 300 K on 44 crystals that are bonded in three dimensions, it lay typically 13% above single crystals' measured values and 50% above polycrystals', and one in ten was off by a factor of 2. None of those was a metal or a magnet, or held hydrogen."}, "notes": ["The conductivity is a mean over directions, for the perfect lattice as it is at 0 K, whether or not that survives to this temperature.", "The force constants were fitted to the forces in 108 randomly displaced supercells, without the long-range forces of Born charges, which need a gap.", "In r²SCAN the crystal has no gap, or one of under 0.1 eV. Heat that electrons carry, which is most of a good metal's, is left out, and so is their scattering of phonons. In our test, InAs, InSb and black phosphorus, whose calculated gaps are under 0.1 eV, came within 13% of their measured conductivities. Cu, TiC and θ-TaN came within 15% of the lattice's part in published calculations that have that scattering, but W was 4 times as high. Al was about 2 to 3.5 times as high as published even without it.", "The strongest bonds set the cubic forces' share, which says little of a loosely held atom.", "The carriers' medians are weighted by the heat that each mode carries, and that of the free path needn't be the product of the other two. These medians follow whichever modes still carry the heat, so more scattering can raise them.", "Branches are counted from the lowest at each wavevector.", "The phonons' mesh has 2,057 wavevectors, and a listed mode's share of the heat is that of all its equivalent wavevectors together. The modes nearest Γ also stand for the longer waves that the mesh misses, so their shares, and those of the lowest frequencies, depend on the mesh.", "Tunnelling between branches is in the conductivity, and is left out of the shares of the heat and of the medians. Tunnelling isn't calculated again for any figure in grains, with one isotope or without four-phonon scattering.", "The grains' walls are taken to scatter every phonon.", "The heat capacity and the diffusivity too are the vibrations' alone.", "The supercells' electrons are smeared by 0.2 eV, which weakens any anomaly that comes from the Fermi surface.", "Wavevectors q are in the reciprocal axes of the conventional cell.", "The vibrations are calculated without spin–orbit coupling, which can shift them with such heavy atoms."], "caution": "The crystal's structure or ground state is in some doubt; see the notes after the results.", "values": {"conductivity_W_per_m_K": 13, "conductivity_by_axis_W_per_m_K": {"a": 12, "b": 12, "c": 15}, "isotopically_pure_conductivity_W_per_m_K": 13, "conductivity_in_100_nm_grains_W_per_m_K": 9.0, "lattice_thermal_diffusivity_mm2_per_s": 5.3, "isochoric_heat_capacity_MJ_per_m3_K": 2.4, "heat_carriers": {"median_free_path_nm": 28, "median_speed_km_per_s": 2.6, "median_lifetime_ps": 11, "percent_of_heat_capacity_that_carries_half_the_heat": 4.0}, "frequency_below_which_heat_is_carried_cm-1": {"50%": 69, "90%": 178}, "percent_of_heat_by_frequency_cm-1": {"0 to 50": 33, "50 to 100": 37, "100 to 150": 15, "150 to 200": 8, "200 to 250": 2, "250 to 300": 0, "300 to 350": 0, "350 to 400": 1, "over 400": 4}, "percent_of_heat_by_branch": {"1": 27, "2": 25, "3": 16, "4": 10, "5": 6, "6": 3, "7 to 18": 14}, "modes_that_carry_the_most_heat": [{"branch": 1, "at": "q = (1/11, 0, 0)", "equivalent_wavevectors": 4, "frequency_cm-1": 14, "speed_km_per_s": 2.3, "lifetime_ps": 310, "percent_of_heat": 2.3}, {"branch": 3, "at": "q = (1/11, 0, 1/17)", "equivalent_wavevectors": 8, "frequency_cm-1": 42, "speed_km_per_s": 5.0, "lifetime_ps": 36, "percent_of_heat": 2.2}, {"branch": 3, "at": "q = (0, 0, 1/17)", "equivalent_wavevectors": 2, "frequency_cm-1": 32, "speed_km_per_s": 5.4, "lifetime_ps": 92, "percent_of_heat": 1.8}, {"branch": 2, "at": "q = (1/11, 0, 1/17)", "equivalent_wavevectors": 8, "frequency_cm-1": 26, "speed_km_per_s": 3.3, "lifetime_ps": 49, "percent_of_heat": 1.3}, {"branch": 3, "at": "q = (1/11, 0, 0)", "equivalent_wavevectors": 4, "frequency_cm-1": 24, "speed_km_per_s": 4.0, "lifetime_ps": 56, "percent_of_heat": 1.3}, {"branch": 2, "at": "q = (2/11, 1/11, 1/17)", "equivalent_wavevectors": 16, "frequency_cm-1": 41, "speed_km_per_s": 3.3, "lifetime_ps": 31, "percent_of_heat": 1.2}, {"branch": 2, "at": "q = (1/11, 0, 0)", "equivalent_wavevectors": 4, "frequency_cm-1": 23, "speed_km_per_s": 3.8, "lifetime_ps": 56, "percent_of_heat": 1.1}, {"branch": 1, "at": "q = (1/11, 0, 1/17)", "equivalent_wavevectors": 8, "frequency_cm-1": 15, "speed_km_per_s": 1.9, "lifetime_ps": 120, "percent_of_heat": 1.0}], "heat_capacity_weighted_anharmonic_linewidth_percent_of_frequency": 1.9, "cubic_forces_at_classical_thermal_displacements_percent_of_harmonic": 16, "four_phonon_percent_of_heat_carrying_phonons_scattering": 11, "tunnelling_percent_of_conductivity": 2}, "structure": {"cell": {"a": 4.985, "c": 3.405}, "sites": [["Pb", "2a", 0, 0, 0], ["O", "4f", 0.3073, 0.3073, 0]], "relaxed_in": "r²SCAN", "starting_structure": "a measured one from the Crystallography Open Database"}, "ground_state": {"method": "r²SCAN", "program": "dft", "energy_above_hull_meV_per_atom": 0, "magnetic_order": "none"}, "notes_on_the_results": {"notes": ["The conductivity would be 15% higher without four-phonon scattering, and unchanged in the relaxation-time approximation.", "Our own correction for the longest sound waves, which phono3py's mesh samples poorly, gives 7% of the conductivity.", "A separate calculation of its harmonic spectrum, by frozen waves, found no imaginary mode at its own wavevectors.", "The remaining notes are on the crystal's structure and ground state.", "The ground state's bands, in r²SCAN, touch or overlap only slightly, and that functional can close a real gap."]}, "run_times": {"this_property": ["Drawing of randomly displaced supercells: 1 s on 4 vCPUs (AMD EPYC).", "r²SCAN single point, 92 runs: from 11 s (18 atoms, 75 k-points) to 69 s (30 atoms, 48 k-points) on 16 vCPUs (Intel Xeon), summing to 40 min.", "r²SCAN single point, 20 runs (18 atoms): from 36 s (60 k-points) to 53 s (4×4×4 k-mesh) on 4 vCPUs (Intel Xeon), summing to 15 min.", "phono3py and FourPhonon, phonon Boltzmann transport with three-phonon scattering and randomly sampled four-phonon processes, after a fit of force constants to given forces (6 atoms, 2,057 three-phonon q-points): 3.6 min on 16 vCPUs (AMD EPYC).", "Together these used 13 vCPU-hours."]}}